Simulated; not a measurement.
{"formula": "AgGaCr4Se8", "space_group": "F-43m", "property": "Raman spectrum", "method": {"name": "harmonic modes at Γ, from force constants by displacements in r²SCAN", "program": "The DFT code, with our own scripts for the modes and their symmetries", "known_error": "In our tests on 11 magnets with a gap, ten of them with a U, half of 62 measured Raman lines were met within 1.2%, and nine in ten within 3.8%."}, "notes": ["Only a few kinds of bond are examined in naming a mode's motion, so it may also stretch others.", "The lines' areas aren't calculated.", "Scattering by magnons is left out.", "The remaining notes are on the crystal's structure and ground state.", "r²SCAN can choose the wrong magnetic order, or give one to a crystal that really has none."], "caution": "The crystal's structure or ground state is in some doubt; see the notes after the results.", "structure": {"cell": {"a": 10.648}, "sites": [["Ag", "4a", 0, 0, 0], ["Ga", "4c", 0.25, 0.25, 0.25], ["Cr", "16e", 0.6287, 0.6287, 0.6287], ["Se", "16e", 0.3838, 0.3838, 0.3838], ["Se", "16e", 0.8616, 0.8616, 0.8616]], "relaxed_in": "r²SCAN", "starting_structure": "a guess, made by putting other elements into another crystal's structure, and relaxing or resizing it with learned potentials"}, "values": {"lines_allowed_by_symmetry": 13, "strongest_line_cm-1": null, "strongest_line_percent_of_area": null, "strongest_line_efficiency_1e-9_per_cm_per_sr": null, "total_efficiency_1e-9_per_cm_per_sr": null, "lines": [{"frequency_cm-1": 79, "symmetry": "T2", "kinetic_energy_and_motion": "Ag 65%, Se 29%"}, {"frequency_cm-1": 104, "symmetry": "T2", "kinetic_energy_and_motion": "Se 52%, Ga 38%"}, {"frequency_cm-1": 144, "symmetry": "E", "kinetic_energy_and_motion": "Se 80%, Cr 20%"}, {"frequency_cm-1": 147, "symmetry": "E", "kinetic_energy_and_motion": "Se 92%"}, {"frequency_cm-1": 164, "symmetry": "T2", "kinetic_energy_and_motion": "Se 85%"}, {"frequency_cm-1": 197, "symmetry": "T2", "kinetic_energy_and_motion": "Se 65%"}, {"frequency_cm-1": 200, "symmetry": "A1", "kinetic_energy_and_motion": "Se 96%"}, {"frequency_cm-1": 213, "symmetry": "T2", "kinetic_energy_and_motion": "Se 55%, Ga 41%; stretches Ga–Se"}, {"frequency_cm-1": 228, "symmetry": "A1", "kinetic_energy_and_motion": "Se 91%"}, {"frequency_cm-1": 235, "symmetry": "E", "kinetic_energy_and_motion": "Cr 71%, Se 29%; stretches Cr–Se"}, {"frequency_cm-1": 265, "symmetry": "T2", "kinetic_energy_and_motion": "Cr 72%, Se 26%; stretches Cr–Se"}, {"frequency_cm-1": 286, "symmetry": "T2", "kinetic_energy_and_motion": "Cr 74%, Se 25%; stretches Cr–Se"}, {"frequency_cm-1": 297, "symmetry": "A1", "kinetic_energy_and_motion": "Cr 88%; stretches Cr–Se"}], "optical_modes_by_where_symmetry_allows_them": {"Raman": "3A1 + 3E", "Raman and infrared": "7T2", "neither Raman nor infrared": "3T1"}}, "ground_state": {"method": "r²SCAN", "program": "dft", "energy_above_hull_meV_per_atom": 0, "magnetic_order": "ferromagnetic"}, "notes_on_the_results": {"notes": ["No program here can calculate the response to a field of this crystal in r²SCAN.", "A separate calculation of its harmonic spectrum, by frozen waves, found no imaginary mode at its own wavevectors.", "The remaining notes are on the crystal's structure and ground state.", "The gap depends on the magnetic order: on the k-points of the final runs in r²SCAN, an order with opposed spins at +1.1 meV per Cr has a gap about 0.6 eV wider than the given order's.", "Calculated moments can open a gap as narrow as this crystal's in one that is really a metal, as r²SCAN's do in TaSe₂, though a real gap may also be wider."]}, "run_times": {"this_property": ["r²SCAN finite-difference Γ-point phonons with their ground state (14 atoms, 5×5×5 k-mesh, spin-polarised): 3.0 min on 16 vCPUs (Intel Xeon)."]}}